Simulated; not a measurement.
{"formula": "Sn2P2O7", "space_group": "P2_1/c", "property": "surface energy and band edges", "of": {"face": "(1 0 -2)", "termination": "O, with PO at 1.26 Å and O at 1.55 Å beneath it as cut"}, "method": {"name": "r²SCAN on a slab", "program": "dft"}, "notes": ["The cut isn't flat, but goes round some atoms.", "The cut breaks 4.2 Sn–O (2.17 Å) bonds per nm², besides 4.2 Sn–O (2.77 Å) contacts, for the two new faces together.", "The slab is bare and stoichiometric. A learned potential (PET-OMat) chose its cut and starting positions, from which r²SCAN relaxed it, with its middle held.", "The values leave out spin–orbit coupling.", "The remaining notes are on the crystal's structure and ground state.", "The gap in r²SCAN is typically 20 to 30% too narrow, by our tests."], "caution": "Some of these results are doubtful; see the notes after them.", "values": {"surface_energy_J_per_m2": null, "ionisation_energy_eV": null, "electron_affinity_eV": null}, "structure": {"cell": {"a": 5.227, "b": 9.661, "c": 7.443, "beta": 115.21}, "sites": [["Sn", "4e", 0.3535, 0.1178, 0.6408], ["P", "4e", 0.116, 0.6079, 0.3917], ["O", "2a", 0, 0, 0], ["O", "4e", 0.0846, 0.2302, 0.171], ["O", "4e", 0.1033, 0.5367, 0.2047], ["O", "4e", 0.4147, 0.6454, 0.5359]], "relaxed_in": "r²SCAN", "starting_structure": "a calculated one from the Materials Project", "slab": {"atoms": 110, "thickness_A": 17.7, "surface_cell": {"a": 9.66, "b": 9.92, "gamma": 90.0}}}, "ground_state": {"method": "r²SCAN", "program": "dft", "energy_above_hull_meV_per_atom": 16, "magnetic_order": "none"}, "notes_on_the_results": {"notes": ["More than 3.5 Å below the face, neighbouring atoms move 0.5 Å against each other as the slab relaxes, so it may no longer be a piece of this crystal. So its figures are unreliable, and none is given as a value.", "The remaining notes are on the crystal's structure and ground state.", "The crystal lies 16 meV per atom above another structure of this formula, a measured one (COD 4000542) in space group P-1."], "on_the_method": {"known_error": "None applies, since it gives no value."}}, "run_times": {"this_property": ["The learned potential PET-OMat, first guess at the structure, which DFT may not use (22 atoms): 10 s on 4 vCPUs (Intel Xeon).", "The learned potential PET-OMat, screening and relaxations of candidate slabs, 6 runs: from 2.4 min (at most 128 atoms, 1 face) to 10 min (at most 128 atoms, 14 faces) on 16 vCPUs (Intel Xeon), summing to 29 min.", "r²SCAN relaxation in a fixed cell, 6 runs (cell with vacuum): from 36 s (44 atoms, 8 k-points, 8 steps) to 88 s (110 atoms, 4 k-points, 10 steps) on 16 vCPUs (AMD EPYC), summing to 5.5 min.", "r²SCAN single point, 9 runs: from 11 s (44 atoms, 12 k-points, cell with vacuum) to 8.2 min (132 atoms, 33 k-points, cell with vacuum) on 16 vCPUs, summing to 12 min.", "r²SCAN single point, 4 runs (22 atoms): from 7 s (36 k-points) to 17 s (63 k-points) on 4 vCPUs (AMD EPYC), summing to 50 s.", "r²SCAN single point with band energies, 3 runs (cell with vacuum): from 51 s (66 atoms, 8 k-points, bands at 22 k-points) to 83 s (110 atoms, 9 k-points, bands at 12 k-points) on 16 vCPUs (AMD EPYC), summing to 3.5 min.", "r²SCAN single point with band energies, 2 runs (22 atoms, bands at 1 k-point): 9 s (18 k-points) and 11 s (24 k-points) on 4 vCPUs (AMD EPYC).", "HSE06 single point with band energies (22 atoms, 18 k-points, bands at 5 k-points): 26 s on 16 vCPUs (AMD EPYC).", "Together these used 14 vCPU-hours.", "These runs were for 4 cuts of its faces together."]}}